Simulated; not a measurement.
{"formula": "C10H8CdN2O2S2", "space_group": "P2_1/c", "property": "relaxed structure and formation energy", "method": {"name": "r²SCAN+rVV10", "program": "dft", "known_error": "On molecular and organic crystals with hydrogen in our tests, none with a Hubbard U, it put 14 formation energies 0.1 eV per atom below their measured enthalpies, and made volumes 5% too small, on average. Its competing phases and elements may have used any of our builds. Put on one zero, their energies agreed within 0.13 meV per atom in nine of ten, but about one magnetic run in fifty ended in another state."}, "notes": ["The hull is built from a list of measured and predicted phases of these elements, in the same method. Most of those were relaxed by a learned potential and then loosely by DFT, which in a few left the potential's cell as it was.", "The formation energy leaves out zero-point energy, which matters with so much hydrogen.", "An organic compound can lie far above the hull and still keep, since its bonds change only over high barriers.", "The groups are judged by their atoms' distances, and leave out bonds to metals.", "A label such as H1 counts that element's sites, in the structure's order.", "The formation energy is relative to N₂ molecules, H₂ molecules, hcp Cd, graphite, O₂ molecules and orthorhombic S₈.", "Our list of phases has no other structure of this formula, so none was compared.", "The gap in r²SCAN+rVV10 is typically 20 to 30% too narrow, by our tests."], "values": {"formation_energy_eV_per_atom": -0.071, "energy_above_hull_meV_per_atom": 351, "cohesive_energy_eV_per_atom": 4.81, "band_gap_eV": 2.8, "gap_is_direct": true, "least_direct_gap_eV": 2.8, "density_g_per_cm3": 2.3, "volume_Å3_per_atom": 10.54, "magnetic_order": "none", "covalent_groups_of_non_metals_per_formula_unit": {"C5H4NOS": 2}, "dimensions_of_bonding": 1, "is_polar": false, "nearest_neighbours_Å": {"H–C": 1.08, "N–O": 1.33, "N–C": 1.36, "C–S": 1.71, "Cd–O": 2.4}, "neighbours": {"N": "1 O at 1.33 Å and 2 C at 1.36 and 1.38 Å", "H1, H2, H3 and H4": "1 C at 1.08 Å", "Cd": "4 O (2 at 2.40 and 2 at 2.49 Å) and 2 S at 2.53 Å [CdO₄S₂ octahedron, angles 74 to 106°]", "C1": "1 H at 1.08 Å, 1 N at 1.36 Å and 1 C at 1.37 Å (N–C–C 122°)", "C2": "1 N at 1.38 Å, 1 C at 1.40 Å (N–C–C 116°) and 1 S at 1.71 Å", "C3, C4 and C5": "1 H at 1.08 Å and 2 C at 1.37 to 1.40 Å (C–C–C 118 to 122°)", "O": "1 N at 1.33 Å and 2 Cd at 2.40 and 2.49 Å", "S": "1 C at 1.71 Å and 1 Cd at 2.53 Å (C–S–Cd 99°)"}, "shortest_distances_of_other_pairs_Å": {"Cd–Cd": 3.75}, "lowest_mixture_of_other_formulas": [{"formula": "C", "share_of_atoms": 0.4}, {"formula": "(NH4)2SO4", "space_group": "Pna2_1", "share_of_atoms": 0.3, "formation_energy_eV_per_atom": -0.92, "structure_is_from": "the Materials Project"}, {"formula": "(NH4)2S", "space_group": "Fm-3m", "share_of_atoms": 0.22, "formation_energy_eV_per_atom": -0.377, "structure_is_from": "OQMD"}, {"formula": "CdS", "space_group": "P6_3mc", "share_of_atoms": 0.08, "formation_energy_eV_per_atom": -0.786, "structure_is_from": "the Materials Project"}], "energy_above_that_mixture_meV_per_atom": 351}, "structure": {"cell": {"a": 9.93, "b": 3.749, "c": 14.427, "beta": 101.24}, "sites": [["N", "4e", 0.1539, 0.0127, 0.3728], ["H", "4e", 0.0662, 0.7445, 0.7493], ["H", "4e", 0.2855, 0.6868, 0.1938], ["H", "4e", 0.4828, 0.2417, 0.4452], ["H", "4e", 0.5023, 0.5718, 0.799], ["Cd", "2a", 0, 0, 0], ["C", "4e", 0.162, 0.6441, 0.7893], ["C", "4e", 0.2669, 0.1571, 0.4312], ["C", "4e", 0.2846, 0.6779, 0.7601], ["C", "4e", 0.3926, 0.1265, 0.401], ["C", "4e", 0.4027, 0.543, 0.818], ["O", "4e", 0.0311, 0.0156, 0.3972], ["S", "4e", 0.2541, 0.1461, 0.0363]], "relaxed_in": "r²SCAN+rVV10", "before_relaxation": {"source": "a measured one from the Crystallography Open Database", "space_group": "P2_1/c", "cell": {"a": 10.086, "b": 3.806, "c": 14.566, "beta": 100.65}, "sites": [["N", "4e", 0.1545, 0.0233, 0.3743], ["H", "4e", 0.0866, 0.7206, 0.7536], ["H", "4e", 0.2911, 0.7237, 0.2077], ["H", "4e", 0.4651, 0.2309, 0.4394], ["H", "4e", 0.4836, 0.5609, 0.804], ["Cd", "2a", 0, 0, 0], ["C", "4e", 0.1641, 0.6343, 0.7917], ["C", "4e", 0.2636, 0.165, 0.4319], ["C", "4e", 0.2853, 0.6671, 0.764], ["C", "4e", 0.3884, 0.1345, 0.4027], ["C", "4e", 0.3996, 0.5352, 0.8209], ["O", "4e", 0.0311, 0.0275, 0.3977], ["S", "4e", 0.249, 0.1355, 0.0354]]}}, "measured": ["Measured at 290 K: a = 10.086 Å, b = 3.806 Å, c = 14.566 Å and β = 100.65° (Wang et al., Acta Crystallographica E, 2006; COD 2208572). The relaxed volume is 4.1% smaller. In the measured cell, the relaxed fractional coordinates put every atom but H within 0.07 Å of its measured place, and every H within 0.25 Å. A measured place of H is often rough, above all where it was found with X-rays, which hardly see H and put it too near the atom that it is bonded to."], "notes_on_the_results": {"notes": ["DFT reaches this structure both by itself and after a learned potential has taken the relaxation's first steps. No distortion of lower symmetry was looked for, except any that an order of spins or orbitals brings, so the crystal may be unstable against one.", "Through its 4 O and 2 S, Cd shares edges with 2 Cd. That count leaves out N and C.", "The strongest bonds, judged by their lengths, form chains, and the shortest contact between those is H–H at 2.29 Å. Between atoms other than H it is C–O at 3.25 Å.", "No moments survive from a start with parallel spins.", "The band gap is direct, at Γ."]}, "run_times": {"relaxation_and_ground_state": ["The learned potential PET-MAD, first guess at the structure, which DFT may not use (50 atoms): 19 s on 4 vCPUs (Intel Xeon).", "r²SCAN+rVV10 single point, 2 runs (50 atoms, 18 k-points, spin-polarised): 12 to 16 s each on 16 vCPUs (AMD EPYC).", "r²SCAN+rVV10 relaxation, 4 runs (50 atoms): from 15 s (12 k-points, 6 steps) to 23 s (18 k-points, 11 steps) on 16 vCPUs (AMD EPYC), summing to 76 s.", "r²SCAN+rVV10 single point with band energies, 2 runs (50 atoms, 18 k-points): 9 s (bands at 10 k-points) and 52 s (bands at 68 k-points) on 16 vCPUs.", "Together these used 45 vCPU-minutes."]}}